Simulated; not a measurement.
{"formula": "Ca4OCl6", "space_group": "P6_3mc", "property": "spin–orbit splittings at the band edges", "method": {"name": "r²SCAN with spin–orbit coupling", "program": "dft", "known_error": "In our tests on 11 semiconductors with no atom heavier than tellurium, r²SCAN's split-off energies were typically 5% under the measured ones (in Carrier and Wei, arXiv:cond-mat/0403409), while its gaps are usually too narrow, and its spin splittings have had only one test against measurement (Sakano et al., arXiv:1205.3005)."}, "notes": ["The bands, and so the gap, were made self-consistent with spin–orbit coupling, with no atom moved.", "The remaining notes are on the crystal's structure and ground state.", "The gap of a halide in r²SCAN is typically 25 to 35% too narrow, by our tests."], "values": {"r²SCAN_gap_without_the_coupling_eV": 6.11, "r²SCAN_gap_with_the_coupling_eV": 6.11, "valence_top_at": "M", "conduction_bottom_at": "Γ", "valence_spin_splitting_meV": 0, "valence_spin_splitting_coefficient_α_eV_Å": "under 0.05", "conduction_spin_splitting_meV": 0, "conduction_spin_splitting_coefficient_α_eV_Å": "under 0.05"}, "structure": {"cell": {"a": 9.055, "c": 6.849}, "sites": [["Ca", "2b", "1/3", "2/3", 0], ["Ca", "6c", 0.1985, 0.8015, 0.4267], ["O", "2b", "1/3", "2/3", 0.3209], ["Cl", "6c", 0.1372, 0.8628, 0.0425], ["Cl", "6c", 0.4635, 0.5365, 0.7178]], "relaxed_in": "r²SCAN", "starting_structure": "a calculated one from the Materials Project"}, "ground_state": {"method": "r²SCAN", "program": "dft", "energy_above_hull_meV_per_atom": 0, "magnetic_order": "none"}, "notes_on_the_results": {"notes": ["Without the coupling, neither edge is a threefold level that lies clear of the other bands, so no split-off energy is given.", "Spins at the valence edge: the band's two branches lie within 1 meV of each other. Near M they have no splitting that is linear in k, or one with a coefficient under 0.05 eV Å.", "Spins at the conduction edge: the band's two branches lie within 1 meV of each other. Near Γ they have no splitting that is linear in k, or one with a coefficient under 0.05 eV Å."]}, "run_times": {"this_property": ["r²SCAN+SOC single point with band energies (22 atoms, 36 k-points, with a search for the band edges over many further k-points): 2.3 min on 16 vCPUs (AMD EPYC)."]}}